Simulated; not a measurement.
{"step": "CCHCHCC* → CCHCHC* + C*", "face": "Ru(10-11)", "about": "Part of a network of reactions for the thermal atomic layer deposition of Ru on itself. The slab was cut from the crystal at rev-vdW-DF2's lattice (a = 2.711, c = 4.276 Å), and is 6.5 Å thick, with its lowest 50% of atoms held. In rev-vdW-DF2 its surface energy is 10% above that of the lowest face that was tried, (0001). In rev-vdW-DF2's tests of this slab with Cl, CO and an adatom, a finer k-mesh than the energies' moved an energy of adsorption by up to 0.02 eV (1.0%), a wider cell (where the site was the same) by 0.008 eV (0.4%), and more held layers by 0.09 eV (4.8%), where the percentages are of those energies' mean size.", "method": "Plane-wave PAW DFT in our DFT code. rev-vdW-DF2 made the structures and vibrations, from starts that learned potentials proposed, and r²SCAN+rVV10, optB88-vdW and RPBE are single points on those structures. optB88-vdW is close kin to rev-vdW-DF2, so their agreement shows little, and RPBE has no dispersion, so it binds large fragments too weakly. A star marks what is adsorbed. Each fragment is alone in its cell on a clean face, where a film that grows is crowded and rough. Energies are electronic, with no zero-point energy unless they say so. The slab is Ru56, with its lowest 28 atoms held, in a cell of 0.93 nm² by 22.5 Å, with a dipole correction. Its k-mesh is 2×2 shifted for structures and 3×3 for energies, which are extrapolated from a Gaussian smearing of 0.2 eV. Each energy had a search for lower electronic states. rev-vdW-DF2's also tested for a magnet, and the other methods have spin only where it found one. Wavenumbers are with the slab held still, so by the reduced mass the stretch of a bond to one of its atoms is too low, by up to about half where that atom is much the lighter. Reactants and products are each at their lowest found, and apart, from runs that aren't among those timed here. Atoms count as bonded within 1.22 times the sum of their covalent radii plus 0.1 Å, and hollows of different stacking aren't told apart.", "search": "The learned potential PET-MAD began 18 scans and 40 guesses with the bonds half made, and refined the lowest, which it also tried at 24 other places. Another learned potential climbed from 32 copies of the lowest tops. DFT tried 2 of the lowest paths, and a lower one may exist. Moves between sites and conformers are taken to be faster than the step. One calculator jumped between all these structures, which is the likely cause of any warning on its trajectory's energy.", "known_errors": ["Against 15 barriers of small molecules on Ru, Rh, Ir and NiAl, derived from measurements (three are those of functionals that match molecular beams, one of them RPBE), the mean absolute error was 0.41 eV (46% of the mean size) in rev-vdW-DF2, 0.50 (55%) in r²SCAN+rVV10, 0.35 (39%) in optB88-vdW and 0.16 (18%) in RPBE. On average rev-vdW-DF2 put the 7 from the gas 0.56 eV (77%) too low, the 5 splittings on the surface 0.29 eV (31%) too low and the 3 recombinations 0.28 eV (22%) too high. In rev-vdW-DF2, 29 differences between them of over 0.2 eV (0.87 on average) were 58% off, and 86% had the right sign. So rev-vdW-DF2 missed our pass mark (0.2 eV and 25%, with differences under 50% off and 85% right in sign). RPBE met it. Trends between faces are barely tested. No measured case had a halogen, a precursor or a large ligand, or was on Mo or a silicide.", "A random 162 steps were searched again on PET-MAD alone, about three times as hard and from another seed. In rev-vdW-DF2 its top was over 0.1 eV lower (about 14% of a typical barrier) in 24, and that much higher in 11. Only 10 of the lower ones were converged saddles that lead to the products, and those were at most 0.5 eV lower.", "As a test of the program alone, VASP made r²SCAN+rVV10 single points on the same structures for 1099 steps of smaller fragments without spin. Its barriers differed from our DFT code's by a mean 0.004 eV (0.6% of their mean size), and by at most 0.03."], "outcome": "The top is a saddle that was converged on DFT's forces, with a negative curvature along its mode. DFT relaxations from its two sides gave the structures before and after it. Those could stop at 0.05 eV/Å, so either may be a shelf and no true minimum.", "top_above_the_reactants_eV": {"rev-vdW-DF2": 0.76, "r²SCAN+rVV10": 0.71, "optB88-vdW": 0.93, "RPBE": 0.91, "range": "0.22 eV, 27% of their mean size (0.22 eV without RPBE)"}, "reaction_energy_eV": {"rev-vdW-DF2": -1.15, "r²SCAN+rVV10": -1.35, "optB88-vdW": -0.95, "RPBE": -0.91, "range": "0.44 eV, 40% of their mean size (0.40 eV without RPBE)", "signs": "agree"}, "rates": {"about": "By transition-state theory, at kT/h over the highest in free energy of the top and the two sides, with no tunnelling, diffusion or count of equivalent paths. Where two fragments meet, a constant is per site, and is to be multiplied by both coverages. The adsorbate's atoms vibrate harmonically on a rigid slab, with imaginary modes and those under 50 cm⁻¹ raised to that, which understates the entropy of what is loosely bound.", "°C": [200, 300, 400], "forward": {"rev-vdW-DF2_zero_point_change_to_the_top_eV": -0.07, "rev-vdW-DF2_prefactor_over_the_top_at_300_°C_per_s": "4.7e+12", "log10_rate_constant_per_s": {"rev-vdW-DF2": [5.2, 6.5, 7.5], "r²SCAN+rVV10": [5.7, 7.0, 7.9], "optB88-vdW": [3.5, 5.1, 6.3], "RPBE": [3.6, 5.2, 6.4], "range": [2.2, 1.9, 1.6], "range_without_RPBE": [2.2, 1.9, 1.6]}}, "backward": {"rev-vdW-DF2_zero_point_change_to_the_top_eV": -0.03, "rev-vdW-DF2_prefactor_over_the_top_at_300_°C_per_s": "9.5e+12", "log10_rate_constant_per_s": {"rev-vdW-DF2": [-7.2, -3.6, -1.1], "r²SCAN+rVV10": [-8.8, -5.0, -2.3], "optB88-vdW": [-6.7, -3.3, -0.8], "RPBE": [-6.2, -2.8, -0.4], "range": [2.6, 2.2, 1.9], "range_without_RPBE": [2.1, 1.7, 1.5]}}}, "in_rev-vdW-DF2": {"apart": {"CCHCHCC*": "C to 4 Ru; C to 2 Ru; C to 3 Ru", "C*": "C to 5 Ru", "CCHCHC*": "C to 4 Ru (×2); C to 1 Ru (×2)"}, "along_the_path": {"before": {"eV_against_the_top_on_the_structures_mesh": -0.47, "parting_C1–C2_Å": 1.38, "bonded": "C to 4 Ru; C to 2 Ru; C to 1 Ru (×2); C to 3 Ru"}, "top": {"eV_against_the_top_on_the_structures_mesh": 0.0, "parting_C1–C2_Å": 1.83, "bonded": "C to 4 Ru; C to 3 Ru (×2); C to 1 Ru (×2)"}, "after": {"eV_against_the_top_on_the_structures_mesh": -0.44, "parting_C1–C2_Å": 2.51, "bonded": "C to 5 Ru; C to 3 Ru (×2); C to 1 Ru (×2)"}}, "at_the_top": {"bonds_to_the_slab_Å": {"C1–Ru(s)": [2.06, 2.06, 2.07, 2.08], "C2–Ru(s)": [2.05, 2.06, 2.12], "C3–Ru(s)": [2.47], "C5–Ru(s)": [2.46], "C7–Ru(s)": [2.0, 2.05, 2.06]}, "own_bonds_Å": {"C1–C2": 1.83, "C2–C3": 1.42, "C3–H4": 1.09, "C3–C5": 1.45, "C5–H6": 1.09, "C5–C7": 1.42}, "bader_charge_e": -1.46, "bader_charges_e": {"C1": -0.62, "C2": -0.4, "C3": -0.04, "H4": 0.07, "C5": -0.05, "H6": 0.07, "C7": -0.48}, "work_function_eV": {"clean": 5.2, "with_it": 4.73}, "d_band_centre_of_the_bonded_atoms_when_clean_eV": -1.38, "largest_move_of_a_slab_atom_Å": 0.12, "wavenumbers_cm-1": "357i 142 232 333 351 392 416 470 507 524 540 732 742 820 997 1126 1167 1280 1346 3045 3062", "structure_Å": "C1 0.00 0.00 0.63; C2 1.74 -0.04 1.19; C3 2.52 -0.64 2.22; H4 2.97 -0.07 3.03; C5 2.57 -2.09 2.20; H6 3.05 -2.63 3.02; C7 1.85 -2.74 1.17; Ru(s) 1.28 1.41 -0.18; Ru(s) 1.23 -1.40 -0.27; Ru(s) -1.42 1.38 0.05; Ru(s) -1.44 -1.37 0.03; Ru(s) 3.54 0.01 0.06; Ru(s) 3.57 -2.71 0.05; Ru(s) 1.24 -4.05 -0.21"}}, "run_times": ["a search for a fragment's poses with the learned potential PET-MAD (63 atoms): 537 s on 16 vCPUs (AMD EPYC).", "a search for a step's saddles with the learned potential PET-MAD (63 atoms): 325 s on 16 vCPUs (Intel Xeon).", "rev-vdW-DF2 search for a saddle and its ends in our DFT code, with the learned potential PET-MAD choosing the steps (63 atoms): 551 s on 16 vCPUs (Intel Xeon).", "rev-vdW-DF2 relaxation of a slab in our DFT code (56 atoms): 27 s on 16 vCPUs (AMD EPYC).", "rev-vdW-DF2 single point on a slab in our DFT code, with a search for lower electronic states, 3 runs (56 to 63 atoms): 19 to 218 s each on 16 vCPUs (AMD EPYC).", "r²SCAN+rVV10 single point on a slab in our DFT code, with a search for lower electronic states, 2 runs (56 to 63 atoms): 111 to 134 s each on 16 vCPUs (AMD EPYC).", "optB88-vdW single point on a slab in our DFT code, with a search for lower electronic states, 2 runs (56 to 63 atoms): 45 to 47 s each on 16 vCPUs (AMD EPYC).", "RPBE single point on a slab in our DFT code, with a search for lower electronic states, 2 runs (56 to 63 atoms): 24 to 65 s each on 16 vCPUs (AMD EPYC, Intel Xeon).", "searches for saddles and their ends with a learned potential, and not DFT (63 atoms): 25 s on one shared H100.", "rev-vdW-DF2 force constants of an adsorbate by finite differences in our DFT code, 2 runs (63 atoms): 223 to 261 s each on 16 vCPUs (AMD EPYC)."]}